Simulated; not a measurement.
{"formula": "Cs2NaC6N9", "space_group": "P6_3/m", "property": "infrared spectrum", "method": {"name": "r²SCAN, from the harmonic vibrations at Γ and the Born charges", "program": "dft", "known_error": "In our tests of r²SCAN on 200 measured infrared and Raman lines of 41 crystals, half of the frequencies were within 1.6% and nine in ten within 7%, soft ones worst, but no intensity was compared with a measurement."}, "notes": ["By symmetry, the optical modes are 9Ag + 8E1g + 9E2g, seen in Raman spectra alone; 8Au + 9E1u, seen in infrared spectra alone; and 8Bg + 10Bu + 9E2u, seen in neither.", "Only a few kinds of bond are examined in naming a mode's motion, so it may also stretch others.", "The lines are at their harmonic, transverse frequencies. Stability away from Γ wasn't calculated. Intensities are areas, averaged over directions and for a mole of the formula as it's written. A relative one has the largest as 100, and is null where symmetry forbids the line. Brackets give the direction of the field that is absorbed. Only the main shares of the kinetic energy are given.", "The remaining notes are on the crystal's structure and ground state.", "The gap in r²SCAN is typically 20 to 30% too narrow, by our tests."], "caution": "Some of these results are doubtful; see the notes after them.", "values": {"infrared_active_lines": 17, "strongest_line_cm-1": 2246, "its_intensity_km_per_mol": 6125, "total_intensity_km_per_mol": 8029, "highest_polar_longitudinal_frequency_cm-1": 2314, "lines": [{"frequency_cm-1": 19, "symmetry": "E2u", "relative_intensity": null, "raman_active": false, "kinetic_energy": "Cs 67%, N 23%"}, {"frequency_cm-1": 48, "symmetry": "Bg", "relative_intensity": null, "raman_active": false, "kinetic_energy": "Cs 97%"}, {"frequency_cm-1": 52, "symmetry": "Ag", "relative_intensity": null, "raman_active": true, "kinetic_energy": "Cs 96%"}, {"frequency_cm-1": 52, "symmetry": "E2g", "relative_intensity": null, "raman_active": true, "kinetic_energy": "Cs 77%, N 15%"}, {"frequency_cm-1": 55, "symmetry": "E1g", "relative_intensity": null, "raman_active": true, "kinetic_energy": "Cs 96%"}, {"frequency_cm-1": 57, "symmetry": "Bu", "relative_intensity": null, "raman_active": false, "kinetic_energy": "Cs 95%"}, {"frequency_cm-1": 63, "symmetry": "E1u (⊥ c)", "relative_intensity": 0, "raman_active": false, "kinetic_energy": "N 55%, Cs 23%, C 21%"}, {"frequency_cm-1": 64, "symmetry": "E2g", "relative_intensity": null, "raman_active": true, "kinetic_energy": "N 60%, C 24%, Cs 16%"}, {"frequency_cm-1": 69, "symmetry": "Au (∥ c)", "relative_intensity": 0, "raman_active": false, "kinetic_energy": "Cs 43%, N 31%, C 16%"}, {"frequency_cm-1": 70, "symmetry": "Ag", "relative_intensity": null, "raman_active": true, "kinetic_energy": "N 62%, C 34%", "motion": "shifts C₂N₃ groups"}, {"frequency_cm-1": 78, "symmetry": "E1g", "relative_intensity": null, "raman_active": true, "kinetic_energy": "N 68%, C 29%", "motion": "shifts C₂N₃ groups"}, {"frequency_cm-1": 79, "symmetry": "Bu", "relative_intensity": null, "raman_active": false, "kinetic_energy": "N 64%, C 35%", "motion": "shifts C₂N₃ groups"}, {"frequency_cm-1": 81, "symmetry": "E2u", "relative_intensity": null, "raman_active": false, "kinetic_energy": "N 47%, Cs 26%, C 17%"}, {"frequency_cm-1": 85, "symmetry": "Bg", "relative_intensity": null, "raman_active": false, "kinetic_energy": "N 79%, C 20%", "motion": "turns C₂N₃ groups"}, {"frequency_cm-1": 90, "symmetry": "E1u (⊥ c)", "relative_intensity": 2, "raman_active": false, "kinetic_energy": "N 57%, Cs 22%, C 18%"}, {"frequency_cm-1": 94, "symmetry": "Bu", "relative_intensity": null, "raman_active": false, "kinetic_energy": "N 67%, C 29%", "motion": "shifts C₂N₃ groups"}, {"frequency_cm-1": 96, "symmetry": "Ag", "relative_intensity": null, "raman_active": true, "kinetic_energy": "N 73%, C 27%", "motion": "shifts C₂N₃ groups"}, {"frequency_cm-1": 96, "symmetry": "E2u", "relative_intensity": null, "raman_active": false, "kinetic_energy": "N 62%, C 27%", "motion": "shifts C₂N₃ groups"}, {"frequency_cm-1": 96, "symmetry": "E2g", "relative_intensity": null, "raman_active": true, "kinetic_energy": "N 63%, C 30%", "motion": "shifts C₂N₃ groups"}, {"frequency_cm-1": 110, "symmetry": "Au (∥ c)", "relative_intensity": 0, "raman_active": false, "kinetic_energy": "N 79%, C 15%", "motion": "turns C₂N₃ groups"}, {"frequency_cm-1": 118, "symmetry": "Bg", "relative_intensity": null, "raman_active": false, "kinetic_energy": "N 66%, C 31%", "motion": "shifts C₂N₃ groups"}, {"frequency_cm-1": 122, "symmetry": "E1u (⊥ c)", "relative_intensity": 0, "raman_active": false, "kinetic_energy": "N 64%, C 19%, Na 16%"}, {"frequency_cm-1": 127, "symmetry": "E1g", "relative_intensity": null, "raman_active": true, "kinetic_energy": "N 76%, C 23%", "motion": "turns C₂N₃ groups"}, {"frequency_cm-1": 142, "symmetry": "E2g", "relative_intensity": null, "raman_active": true, "kinetic_energy": "N 84%, C 16%"}, {"frequency_cm-1": 142, "symmetry": "E2u", "relative_intensity": null, "raman_active": false, "kinetic_energy": "N 70%, C 16%", "motion": "turns C₂N₃ groups"}, {"frequency_cm-1": 149, "symmetry": "E1g", "relative_intensity": null, "raman_active": true, "kinetic_energy": "N 80%, C 19%", "motion": "turns C₂N₃ groups"}, {"frequency_cm-1": 152, "symmetry": "Bu", "relative_intensity": null, "raman_active": false, "kinetic_energy": "N 56%, Na 41%"}, {"frequency_cm-1": 162, "symmetry": "Au (∥ c)", "relative_intensity": 2, "raman_active": false, "kinetic_energy": "N 60%, Na 23%, C 15%", "motion": "turns C₂N₃ groups"}, {"frequency_cm-1": 190, "symmetry": "E1u (⊥ c)", "relative_intensity": 1, "raman_active": false, "kinetic_energy": "N 70%, Na 25%", "motion": "bends C₂N₃ groups"}, {"frequency_cm-1": 191, "symmetry": "Ag", "relative_intensity": null, "raman_active": true, "kinetic_energy": "N 90%", "motion": "bends C₂N₃ groups"}, {"frequency_cm-1": 195, "symmetry": "E2g", "relative_intensity": null, "raman_active": true, "kinetic_energy": "N 95%", "motion": "bends C₂N₃ groups"}, {"frequency_cm-1": 204, "symmetry": "Bg", "relative_intensity": null, "raman_active": false, "kinetic_energy": "N 79%, C 21%", "motion": "turns C₂N₃ groups"}, {"frequency_cm-1": 204, "symmetry": "Bu", "relative_intensity": null, "raman_active": false, "kinetic_energy": "N 86%"}, {"frequency_cm-1": 213, "symmetry": "E2u", "relative_intensity": null, "raman_active": false, "kinetic_energy": "Na 66%, N 25%"}, {"frequency_cm-1": 216, "symmetry": "E1u (⊥ c)", "relative_intensity": 2, "raman_active": false, "kinetic_energy": "Na 50%, N 44%"}, {"frequency_cm-1": 217, "symmetry": "Ag", "relative_intensity": null, "raman_active": true, "kinetic_energy": "N 89%"}, {"frequency_cm-1": 230, "symmetry": "Au (∥ c)", "relative_intensity": 2, "raman_active": false, "kinetic_energy": "Na 56%, N 33%"}, {"frequency_cm-1": 249, "symmetry": "Bu", "relative_intensity": null, "raman_active": false, "kinetic_energy": "Na 53%, N 41%"}, {"frequency_cm-1": 525, "symmetry": "E2g", "relative_intensity": null, "raman_active": true, "kinetic_energy": "C 62%, N 38%", "motion": "bends C₂N₃ groups"}, {"frequency_cm-1": 525, "symmetry": "E1u (⊥ c)", "relative_intensity": 3, "raman_active": false, "kinetic_energy": "C 61%, N 39%", "motion": "bends C₂N₃ groups"}, {"frequency_cm-1": 533, "symmetry": "Au (∥ c)", "relative_intensity": 0, "raman_active": false, "kinetic_energy": "C 81%, N 19%", "motion": "bends C₂N₃ groups"}, {"frequency_cm-1": 534, "symmetry": "Bg", "relative_intensity": null, "raman_active": false, "kinetic_energy": "C 81%, N 19%", "motion": "bends C₂N₃ groups"}, {"frequency_cm-1": 536, "symmetry": "E1g", "relative_intensity": null, "raman_active": true, "kinetic_energy": "C 80%, N 20%", "motion": "bends C₂N₃ groups"}, {"frequency_cm-1": 537, "symmetry": "E2u", "relative_intensity": null, "raman_active": false, "kinetic_energy": "C 81%, N 19%", "motion": "bends C₂N₃ groups"}, {"frequency_cm-1": 546, "symmetry": "Bu", "relative_intensity": null, "raman_active": false, "kinetic_energy": "C 62%, N 38%", "motion": "bends C₂N₃ groups"}, {"frequency_cm-1": 546, "symmetry": "Ag", "relative_intensity": null, "raman_active": true, "kinetic_energy": "C 62%, N 38%", "motion": "bends C₂N₃ groups"}, {"frequency_cm-1": 557, "symmetry": "E1g", "relative_intensity": null, "raman_active": true, "kinetic_energy": "C 80%, N 20%", "motion": "bends C₂N₃ groups"}, {"frequency_cm-1": 557, "symmetry": "E2u", "relative_intensity": null, "raman_active": false, "kinetic_energy": "C 80%, N 20%", "motion": "bends C₂N₃ groups"}, {"frequency_cm-1": 568, "symmetry": "Au (∥ c)", "relative_intensity": 0, "raman_active": false, "kinetic_energy": "C 80%, N 20%", "motion": "bends C₂N₃ groups"}, {"frequency_cm-1": 569, "symmetry": "Bg", "relative_intensity": null, "raman_active": false, "kinetic_energy": "C 80%, N 20%", "motion": "bends C₂N₃ groups"}, {"frequency_cm-1": 665, "symmetry": "Ag", "relative_intensity": null, "raman_active": true, "kinetic_energy": "C 71%, N 29%", "motion": "bends C₂N₃ groups"}, {"frequency_cm-1": 665, "symmetry": "Bu", "relative_intensity": null, "raman_active": false, "kinetic_energy": "C 71%, N 29%", "motion": "bends C₂N₃ groups"}, {"frequency_cm-1": 667, "symmetry": "E2g", "relative_intensity": null, "raman_active": true, "kinetic_energy": "C 71%, N 29%", "motion": "bends C₂N₃ groups"}, {"frequency_cm-1": 667, "symmetry": "E1u (⊥ c)", "relative_intensity": 1, "raman_active": false, "kinetic_energy": "C 71%, N 29%", "motion": "bends C₂N₃ groups"}, {"frequency_cm-1": 937, "symmetry": "E2g", "relative_intensity": null, "raman_active": true, "kinetic_energy": "N 83%, C 17%", "motion": "stretches C–N symmetrically"}, {"frequency_cm-1": 937, "symmetry": "E1u (⊥ c)", "relative_intensity": 1, "raman_active": false, "kinetic_energy": "N 83%, C 17%", "motion": "stretches C–N symmetrically"}, {"frequency_cm-1": 939, "symmetry": "Ag", "relative_intensity": null, "raman_active": true, "kinetic_energy": "N 83%, C 17%", "motion": "stretches C–N symmetrically"}, {"frequency_cm-1": 939, "symmetry": "Bu", "relative_intensity": null, "raman_active": false, "kinetic_energy": "N 83%, C 17%", "motion": "stretches C–N symmetrically"}, {"frequency_cm-1": 1400, "symmetry": "E1g", "relative_intensity": null, "raman_active": true, "kinetic_energy": "N 99%", "motion": "stretches C–N antisymmetrically"}, {"frequency_cm-1": 1400, "symmetry": "E2u", "relative_intensity": null, "raman_active": false, "kinetic_energy": "N 99%", "motion": "stretches C–N antisymmetrically"}, {"frequency_cm-1": 1404, "symmetry": "Au (∥ c)", "relative_intensity": 6, "raman_active": false, "kinetic_energy": "N 99%", "motion": "stretches C–N antisymmetrically"}, {"frequency_cm-1": 1410, "symmetry": "Bg", "relative_intensity": null, "raman_active": false, "kinetic_energy": "N 99%", "motion": "stretches C–N antisymmetrically"}, {"frequency_cm-1": 2205, "symmetry": "E1g", "relative_intensity": null, "raman_active": true, "kinetic_energy": "C 65%, N 35%", "motion": "stretches C–N"}, {"frequency_cm-1": 2209, "symmetry": "E2u", "relative_intensity": null, "raman_active": false, "kinetic_energy": "C 65%, N 35%", "motion": "stretches C–N"}, {"frequency_cm-1": 2246, "symmetry": "Au (∥ c)", "relative_intensity": 100, "raman_active": false, "kinetic_energy": "C 65%, N 35%", "motion": "stretches C–N"}, {"frequency_cm-1": 2262, "symmetry": "E2g", "relative_intensity": null, "raman_active": true, "kinetic_energy": "C 67%, N 33%", "motion": "stretches C–N"}, {"frequency_cm-1": 2262, "symmetry": "E1u (⊥ c)", "relative_intensity": 8, "raman_active": false, "kinetic_energy": "C 67%, N 33%", "motion": "stretches C–N"}, {"frequency_cm-1": 2274, "symmetry": "Ag", "relative_intensity": null, "raman_active": true, "kinetic_energy": "C 67%, N 33%", "motion": "stretches C–N"}, {"frequency_cm-1": 2274, "symmetry": "Bu", "relative_intensity": null, "raman_active": false, "kinetic_energy": "C 67%, N 33%", "motion": "stretches C–N"}, {"frequency_cm-1": 2313, "symmetry": "Bg", "relative_intensity": null, "raman_active": false, "kinetic_energy": "C 65%, N 35%", "motion": "stretches C–N"}]}, "structure": {"cell": {"a": 7.01, "c": 14.721}, "sites": [["Cs", "4f", "1/3", "2/3", 0.0716], ["Na", "2b", 0, 0, 0], ["C", "12i", 0.1442, 0.3403, 0.6726], ["N", "6h", 0.357, 0.2907, 0.25], ["N", "12i", 0.13, 0.8025, 0.5984]], "relaxed_in": "r²SCAN", "starting_structure": "a calculated one from the Materials Project"}, "ground_state": {"method": "r²SCAN", "program": "dft", "energy_above_hull_meV_per_atom": 118, "magnetic_order": "none"}, "notes_on_the_results": {"notes": ["The Born charges, as means over directions and each element's atoms, are 1.40 for Cs, 1.27 for Na, 1.09 for C and −1.18 for N. A line's dipole needn't follow from the mean Born charges, since their principal values run from 1.06 to 1.67 for Na, from 0.15 to 2.80 for C and from −2.96 to −0.35 for N.", "The lowest vibration at Γ, at 19 cm⁻¹, is too near zero to tell whether the crystal would distort."]}, "run_times": {"this_property": ["r²SCAN DFPT Γ-point phonons, permittivity and Born charges with their ground state (36 atoms, 32 k-points, further k-points of its own for the field's response): 2.6 min on 16 vCPUs (Intel Xeon)."]}}